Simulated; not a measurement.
{"material": "amorphous SiO₂/largely crystalline HfO₂ with an oxide layer of Eu", "family": "dipole layers between amorphous silica and largely crystalline hafnia", "design": {"dopant": "Eu", "codopant": null, "share": 50}, "added_cations_1e14_per_cm2": {"Eu": 7.26}, "method": "Learned potentials made this structure. NEP89 quenched the two films, and PET-MAD relaxed them, and then, with every mass set to 25 u, melted the middle of the stack at 5000 K, held it at 3200 K for 4.5 ps, cooled it to 1400 K in 9 ps and then to 100 K, and relaxed it. r²SCAN in VASP at 420 eV (PAW, Γ point, dipole correction) then relaxed it for up to 12 steps, towards 0.12 eV/Å. Atoms tagged 0 stayed where the potentials put them, and those tagged 2 moved as one body. A threshold shift is the vacuum step of a blank, which is the same stack with a layer of HfO₂, less this stack's. The learned potential is poor for open 4f shells, so it melted Y in place of Eu, and only the DFT relaxation tells the two apart. There Eu is trivalent, with its 4f electrons held in the core, so their levels are left out of the gap. Our DFT code has no PAW file of Eu, Gd or Yb with 4f in the core, so VASP calculated these cells. The undoped ones are our DFT code's.", "check_against_measurements": "This method missed its check: for six elements, differences between mean shifts were 0.32 V off, where 0.25 was allowed and predicting no change gives 0.44. That supports a large change's direction, and not its size. The other quantities are unchecked. No measured shift was compared for Eu.", "limits": "There is no silicon channel, gate metal or fixed charge, and the layer was put at the interface by hand. The potentials have no explicit long-range electrostatics. PET-MAD's energies favour large dipoles more than r²SCAN's do, so it probably exaggerates differences between layers. The slab's free faces can set its gap. The melt's height is fixed by an assumed volume for each oxide, which the added thickness mostly repeats.", "note": "This is one small glass. Its step scatters from glass to glass by 0.6 to 1.2 V, depending on the layer, so only the mean of many is a prediction. A state's shares are of its weight inside VASP's PAW spheres, and another division would give other shares.", "zero_of_the_shifts": "The blank only adds HfO₂ to HfO₂, which should shift nothing, yet its vacuum step lies 0.26 ± 0.05 V from that of the stack with no layer, for an unknown cause. So the zero of these shifts is unsure by about that much, and those from the blank were mostly more negative than the measured ones.", "threshold_shift_of_all_cells_V": {"mean": -0.406, "standard_error": 0.071, "cells": 128, "mean_from_the_stack_with_no_layer": -0.141}, "r2SCAN": {"vacuum_step_hafnia_less_silica_eV": -1.361, "slab_gap_eV": 3.992, "highest_filled_state_shares": {"O": 0.76, "Si": 0.0, "Hf": 0.02, "Eu": 0.22}, "lowest_empty_state_shares": {"O": 0.15, "Si": 0.0, "Hf": 0.85, "Eu": 0.0}, "threshold_shift_V": -0.48, "largest_force_left_eV_per_angstrom": 0.197, "dopants": {"Eu": {"effective_coordination_number": 5.44, "oxygen_bond_angstrom": 2.311, "share_of_its_oxygens_on_Si": 0.43, "share_of_its_oxygens_on_Hf": 0.5}}, "Si_O_Si_bridges": 42, "oxygens_on_one_Si": 12, "O_O_bonds": 0}, "structure_from_the_learned_potentials": {"cell_angstrom": [10.5, 10.5, 29.0], "elements": "O Si O Si O O Si Si O Si O Si O O O O Si O O O O Si Si O O O Si O O O O O Si O O O O Si O O O O Si O O Si Si Si O O O Si O O Si O O O O O O Si Si O O O O O Si Si Si Si O Hf O O Hf O O O Hf Hf O O O Hf O Hf O Hf O O Hf O O O O Hf O O O O O Hf Hf O O Hf Hf O O Hf Hf O Hf O O Hf O O O O O O O O Hf O Hf O Hf O O O O O O Hf O O O Hf Hf Hf O O Eu Eu Eu O Eu O Eu O Eu Eu O O O O Eu O O O", "tags": "00111000011111000101011110011001010101110110101111110011011000000000001111222222211212111121222212111111212122222222212111122221112212121111211111111111111111111111", "positions_angstrom": [[10.264, 2.8, 5.334], [2.263, 7.018, 6.878], [4.38, 4.04, 10.352], [5.021, 0.167, 14.369], [3.61, 6.653, 10.868], [3.798, 2.827, 8.123], [10.419, 5.594, 7.374], [8.931, 3.667, 5.843], [3.517, 6.931, 5.875], [3.882, 5.152, 11.482], [4.611, 1.196, 9.944], [3.809, 2.606, 9.792], [7.997, 4.354, 11.607], [7.05, 1.948, 11.38], [2.628, 7.058, 8.459], [5.298, 7.05, 7.699], [6.586, 6.3, 8.292], [9.477, 2.164, 12.267], [7.691, 7.498, 8.356], [8.944, 6.47, 10.458], [1.378, 5.684, 6.695], [9.858, 0.512, 12.222], [6.844, 0.408, 11.863], [9.021, 2.557, 9.784], [0.197, 0.269, 10.851], [4.754, 1.205, 6.182], [3.985, 2.627, 6.519], [6.426, 9.937, 10.644], [0.184, 10.432, 13.447], [5.816, 10.239, 8.153], [1.142, 0.468, 5.964], [8.319, 10.364, 12.39], [9.658, 3.0, 8.404], [2.588, 2.324, 10.908], [2.437, 2.69, 5.971], [2.46, 4.6, 12.067], [10.167, 6.987, 8.15], [7.57, 5.899, 11.129], [4.109, 9.001, 9.822], [1.645, 8.504, 10.463], [7.506, 3.908, 5.057], [3.815, 2.753, 13.417], [5.184, 10.208, 9.648], [3.308, 9.922, 7.274], [1.372, 2.574, 13.515], [5.055, 7.336, 6.112], [0.522, 9.535, 9.844], [9.061, 7.47, 9.208], [6.524, 5.767, 9.837], [3.372, 0.116, 14.535], [9.54, 8.906, 9.715], [10.122, 6.458, 15.107], [1.452, 8.335, 6.37], [1.031, 9.946, 8.371], [3.015, 7.793, 9.87], [8.8, 6.894, 16.024], [5.306, 8.948, 5.888], [1.027, 6.249, 16.029], [7.058, 6.832, 12.296], [5.923, 6.235, 5.246], [10.247, 4.506, 8.556], [1.723, 9.815, 6.949], [6.281, 4.722, 5.818], [6.855, 5.044, 7.307], [4.933, 3.802, 5.89], [8.547, 2.899, 7.226], [9.44, 5.187, 6.153], [0.447, 2.175, 7.819], [0.943, 2.064, 6.25], [4.836, 10.209, 6.847], [2.518, 3.004, 12.443], [8.373, 2.846, 11.224], [9.289, 0.193, 18.274], [3.031, 6.171, 16.068], [0.66, 6.291, 23.88], [0.654, 8.733, 23.942], [9.409, 2.345, 23.519], [2.405, 6.34, 21.921], [4.155, 6.29, 23.878], [2.406, 1.093, 21.937], [2.405, 7.586, 23.51], [4.231, 3.641, 18.435], [0.574, 9.537, 16.047], [9.406, 9.065, 22.128], [2.033, 8.086, 19.162], [5.908, 2.345, 23.519], [4.014, 10.389, 20.296], [5.818, 1.136, 19.736], [7.642, 10.286, 20.311], [2.575, 6.376, 19.829], [5.903, 6.344, 21.921], [5.677, 9.227, 14.634], [0.658, 4.928, 22.403], [2.406, 3.811, 22.122], [7.657, 8.733, 23.943], [0.657, 3.49, 23.938], [7.581, 2.144, 19.272], [9.406, 7.589, 23.512], [8.72, 1.25, 15.134], [9.449, 4.992, 18.041], [4.437, 7.533, 19.848], [5.794, 4.996, 18.079], [7.392, 3.718, 15.918], [9.354, 6.176, 19.66], [4.156, 10.179, 22.419], [0.695, 0.103, 20.257], [9.409, 6.341, 21.924], [0.784, 3.956, 17.973], [7.658, 10.181, 22.422], [5.908, 3.815, 22.124], [7.658, 1.048, 23.896], [2.407, 2.343, 23.52], [0.656, 10.18, 22.42], [9.41, 3.811, 22.12], [7.66, 4.927, 22.401], [0.66, 1.046, 23.896], [4.154, 8.731, 23.94], [9.311, 1.344, 19.854], [4.158, 1.045, 23.895], [2.575, 0.005, 18.157], [4.19, 5.01, 20.206], [5.98, 5.944, 15.34], [0.336, 2.608, 19.403], [5.908, 9.069, 22.132], [7.66, 3.49, 23.934], [5.907, 1.097, 21.937], [5.906, 7.587, 23.51], [7.672, 9.692, 16.644], [7.771, 9.152, 18.497], [2.511, 2.628, 18.084], [4.156, 4.927, 22.403], [2.405, 9.066, 22.129], [7.675, 5.27, 20.336], [9.407, 1.092, 21.938], [2.508, 5.216, 18.124], [7.655, 6.292, 23.874], [3.237, 7.212, 14.393], [2.408, 1.274, 19.739], [0.7, 5.424, 20.155], [5.8, 9.944, 18.498], [4.156, 3.488, 23.936], [7.384, 5.554, 16.7], [3.933, 9.03, 18.563], [5.922, 6.158, 19.739], [3.758, 7.678, 17.093], [0.723, 3.06, 16.229], [7.244, 1.529, 16.677], [1.742, 8.977, 14.353], [2.695, 2.182, 15.395], [7.162, 7.154, 18.461], [5.467, 7.274, 13.706], [3.787, 4.157, 15.945], [5.462, 3.839, 14.466], [5.475, 1.501, 15.241], [0.599, 9.408, 18.197], [9.098, 9.566, 15.006], [9.51, 8.049, 19.07], [5.59, 0.48, 12.85], [4.161, 2.414, 20.083], [10.384, 7.74, 14.141], [9.869, 2.987, 14.493], [5.383, 2.115, 17.926], [9.739, 5.075, 14.412], [4.919, 5.237, 12.722]]}, "structure_after_r2SCAN": {"cell_angstrom": [10.5, 10.5, 29.0], "elements": "O Si O Si O O Si Si O Si O Si O O O O Si O O O O Si Si O O O Si O O O O O Si O O O O Si O O O O Si O O Si Si Si O O O Si O O Si O O O O O O Si Si O O O O O Si Si Si Si O Hf O O Hf O O O Hf Hf O O O Hf O Hf O Hf O O Hf O O O O Hf O O O O O Hf Hf O O Hf Hf O O Hf Hf O Hf O O Hf O O O O O O O O Hf O Hf O Hf O O O O O O Hf O O O Hf Hf Hf O O Eu Eu Eu O Eu O Eu O Eu Eu O O O O Eu O O O", "tags": "00111000011111000101011110011001010101110110101111110011011000000000001111222222211212111121222212111111212122222222212111122221112212121111211111111111111111111111", "positions_angstrom": [[10.264, 2.8, 5.334], [2.263, 7.018, 6.878], [4.39, 4.016, 10.319], [5.112, 0.052, 14.303], [3.599, 6.623, 10.862], [3.798, 2.827, 8.123], [10.419, 5.594, 7.374], [8.931, 3.667, 5.843], [3.517, 6.931, 5.875], [3.914, 5.12, 11.459], [4.613, 1.174, 9.947], [3.813, 2.587, 9.772], [7.961, 4.328, 11.6], [7.057, 1.925, 11.446], [2.628, 7.058, 8.459], [5.298, 7.05, 7.699], [6.586, 6.3, 8.292], [9.515, 2.144, 12.196], [7.691, 7.498, 8.356], [8.963, 6.406, 10.411], [1.378, 5.684, 6.695], [9.907, 0.511, 12.112], [6.902, 0.341, 11.801], [8.961, 2.554, 9.753], [0.221, 0.329, 10.727], [4.754, 1.205, 6.182], [3.985, 2.627, 6.519], [6.49, 9.92, 10.553], [0.258, 10.359, 13.271], [5.816, 10.239, 8.153], [1.142, 0.468, 5.964], [8.393, 10.308, 12.255], [9.658, 3.0, 8.404], [2.568, 2.316, 10.847], [2.437, 2.69, 5.971], [2.513, 4.557, 12.085], [10.167, 6.987, 8.15], [7.594, 5.874, 11.107], [4.13, 8.975, 9.829], [1.668, 8.511, 10.48], [7.506, 3.908, 5.057], [3.88, 2.64, 13.301], [5.191, 10.192, 9.64], [3.308, 9.922, 7.274], [1.429, 2.468, 13.471], [5.055, 7.336, 6.112], [0.537, 9.523, 9.83], [9.063, 7.457, 9.207], [6.518, 5.769, 9.836], [3.477, -0.053, 14.428], [9.562, 8.874, 9.748], [10.197, 6.297, 14.833], [1.452, 8.335, 6.37], [1.031, 9.946, 8.371], [3.025, 7.776, 9.872], [8.902, 6.727, 15.788], [5.306, 8.948, 5.888], [1.082, 6.108, 15.779], [7.153, 6.849, 12.266], [5.923, 6.235, 5.246], [10.247, 4.506, 8.556], [1.723, 9.815, 6.949], [6.281, 4.722, 5.818], [6.855, 5.044, 7.307], [4.933, 3.802, 5.89], [8.547, 2.899, 7.226], [9.44, 5.187, 6.153], [0.447, 2.175, 7.819], [0.943, 2.064, 6.25], [4.836, 10.209, 6.847], [2.55, 2.943, 12.399], [8.369, 2.833, 11.214], [9.348, 0.081, 18.081], [3.058, 6.02, 15.911], [0.77, 6.133, 23.666], [0.765, 8.574, 23.728], [9.52, 2.186, 23.305], [2.516, 6.182, 21.708], [4.265, 6.131, 23.665], [2.517, 0.934, 21.724], [2.516, 7.428, 23.297], [4.342, 3.516, 18.269], [0.644, 9.37, 15.756], [9.516, 8.907, 21.914], [2.194, 7.997, 19.0], [6.019, 2.186, 23.305], [4.125, 10.228, 20.088], [5.91, 1.004, 19.558], [7.759, 10.121, 20.133], [2.708, 6.275, 19.63], [6.013, 6.186, 21.707], [5.869, 9.192, 14.678], [0.769, 4.769, 22.189], [2.517, 3.652, 21.908], [7.768, 8.574, 23.73], [0.767, 3.331, 23.724], [7.665, 2.001, 19.158], [9.517, 7.43, 23.298], [8.655, 1.023, 14.876], [9.543, 4.884, 17.871], [4.589, 7.376, 19.583], [5.945, 4.819, 17.917], [7.669, 3.53, 15.823], [9.434, 6.052, 19.493], [4.267, 10.021, 22.206], [0.811, -0.018, 20.047], [9.52, 6.182, 21.711], [0.878, 3.848, 17.913], [7.768, 10.022, 22.208], [6.018, 3.657, 21.91], [7.768, 0.889, 23.682], [2.518, 2.184, 23.306], [0.767, 10.021, 22.206], [9.521, 3.652, 21.906], [7.77, 4.768, 22.187], [0.77, 0.887, 23.682], [4.265, 8.573, 23.726], [9.407, 1.196, 19.676], [4.268, 0.887, 23.681], [2.734, -0.089, 17.925], [4.292, 4.872, 20.007], [6.172, 5.742, 15.257], [0.39, 2.494, 19.278], [6.018, 8.911, 21.918], [7.771, 3.331, 23.72], [6.018, 0.938, 21.724], [6.016, 7.429, 23.297], [7.86, 9.389, 16.515], [7.896, 8.966, 18.363], [2.595, 2.541, 17.996], [4.267, 4.768, 22.189], [2.516, 8.907, 21.915], [7.787, 5.094, 20.155], [9.518, 0.933, 21.725], [2.594, 5.132, 17.94], [7.765, 6.134, 23.66], [3.334, 7.034, 14.246], [2.534, 1.115, 19.557], [0.808, 5.295, 19.928], [5.937, 9.832, 18.284], [4.266, 3.33, 23.722], [7.591, 5.358, 16.585], [4.065, 8.901, 18.337], [6.043, 5.986, 19.55], [3.838, 7.542, 16.897], [0.784, 2.937, 16.197], [7.35, 1.261, 16.585], [1.815, 8.813, 14.031], [2.797, 2.012, 15.348], [7.365, 6.951, 18.343], [5.585, 7.202, 13.74], [3.89, 4.055, 15.837], [5.628, 3.68, 14.306], [5.51, 1.409, 15.142], [0.708, 9.271, 17.92], [9.078, 9.311, 14.696], [9.647, 7.916, 18.928], [5.638, 0.291, 12.77], [4.276, 2.266, 19.918], [10.449, 7.555, 13.838], [9.876, 2.846, 14.484], [5.46, 1.991, 17.772], [9.787, 4.941, 14.121], [5.023, 5.174, 12.63]]}, "run_times": ["melt and quench of 2 cells with the learned potential PET-MAD, 64 runs (164 atoms): 2,331 to 5,099 s each on 4 vCPUs (AMD EPYC, Intel Xeon).", "r²SCAN relaxation in VASP, 128 runs (164 atoms): 930 to 4,250 s each on 16 vCPUs (AMD EPYC, Intel Xeon).", "HSE06 single point in VASP, 4 runs (164 atoms): 1,273 to 1,551 s each on 16 vCPUs (AMD EPYC)."]}